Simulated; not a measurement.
{"material": "amorphous Nd₂Ti₂O₇ on monolayer WSe₂", "family": "amorphous insulators on monolayer channels", "design": {"channel": "WSe2", "host": "Ti", "guest": "Nd", "share": 0.5, "nitrogen": 0}, "what": "one periodic stack of amorphous Nd₂Ti₂O₇ and monolayer WSe₂, with two interfaces", "formula": "Nd22Ti22W12H8O81Se24", "method": "A stack is periodic, with one perfect trigonal prismatic sheet of 12 formula units between the two faces of a film of the insulator. The film was melted and quenched alone by the learned potential PET-MAD, with every mass set to 25 u, and four hydrogens on each face, which extra anions balance (two H₂O in an oxide). Restraints kept it within 21 Å, the anions apart, and each hydrogen on an anion near its face. That potential, with D3's dispersion, laid the sheet on the film and set the stack's height. Then r²SCAN+rVV10 relaxed its atoms for up to about eight steps at Γ, and r²SCAN at one other k-point lined up the sheet and the film's middle by the potentials at their atoms. The insulator's edges are medians over 6 cells of the glass alone, which PET-MAD quenched and r²SCAN relaxed. They are from PBE0 with 1/ε∞ of exact exchange, in one snapshot of PET-MAD's zero-point and 300 K vibrations. The sheet is cut from the 2H crystal, as r²SCAN+rVV10 relaxes that. Its edges are the free sheet's in HSE06, each moved as spin–orbit coupling moves r²SCAN's. The code is our DFT code, but for the crystal, the spin–orbit shifts and the glass's ε∞, which are VASP's.", "check_against_measurements": {"summary": "This method failed its check, against 20 barriers for holes by photoemission on MoS₂ and WS₂ of one or more layers. A change of insulator was 1.31 eV off (root mean square), where 0.5 was allowed and predicting no change gives 1.28. The values were 1.0 eV off, and the worst, one each of TiO₂ and ZnO, 2.5 eV. Three changes of channel on silica were 0.95 eV off, against 0.57. Six conduction edges by internal photoemission were from 0.4 eV too low to 1.4 eV too high. These figures are from before hydrogen was tethered to the anions in the melt. The channel's gap, which the barrier for electrons subtracts, is unchecked, as are the density, the permittivity and the bonds.", "properties": {}}, "known_limit": "Where our DFT code holds a lanthanide's 4f shell in the core, it uses pslibrary's PAW files with an added f projector. That projector was set by agreement with VASP, so a repeat in VASP isn't wholly independent.", "caveats": ["The barriers rest on the dipoles of the film's faces, which the potential and the assumed amount of hydrogen set, and the standard errors leave that out. The potential feels no long-range field, and nothing keeps a film unpolarised. So a stack's barriers are for the film's middle, between faces whose own can differ by 2 eV. An insulator that is grown on a sheet may meet it quite differently, and its screening of the sheet's gap isn't included.", "A stack has a gap if r²SCAN gives it over 0.3 eV at its one k-point. The others are averaged in, and the mean is unsound if they are the majority.", "The learned potential treated Nd as La. DFT has Nd with its 4f shell in the core, so the edges leave out any 4f levels.", "By our own rule, a cell is partly crystallised if its cations' strongest Bragg peak is over half a perfect crystal's. Glassy ones have 0.15 to 0.4 of it, and some lie between.", "The hybrid's gaps of these glasses can miss those of real films by about 2 eV either way. Silica's is 9.9 eV against a measured 8.9 (Afanas'ev and Stesmans, 2000).", "The quick quench leaves defects in some films, such as molecules of water, or silicon with under four anions."], "this_stack": {"electron_barrier_ev": 1.232, "hole_barrier_ev": 2.204, "r2scan_gap_at_one_k_point_ev": 2.103}, "mean_of_all_stacks": {"electron_barrier_ev": 1.732, "hole_barrier_ev": 1.704, "percent_with_a_gap": 100.0}, "partly_crystallised": false, "strongest_bragg_peak_of_the_cations": 0.294, "closest_pair_across_without_hydrogen": {"atoms": "Se–O", "angstrom": 3.07}, "hydrogens_on_no_anion": 0, "oxygens_with_two_or_more_hydrogens": 2, "quench_ps": 15.0, "structure_from_learned_potential": {"lattice_angstrom": [[11.424, 0.0, 0.0], [-5.712, 9.894, 0.0], [0.0, 0.0, 24.882]], "sites_fractional": [["W", 0.1385, 0.6354, 0.0551], ["Se", 0.8058, 0.3037, 0.9869], ["Se", 0.8044, 0.3032, 0.1212], ["W", 0.3064, 0.9721, 0.0541], ["Se", 0.9708, 0.6362, 0.9891], ["Se", 0.9694, 0.6347, 0.1205], ["W", 0.1389, 0.1384, 0.054], ["Se", 0.8047, 0.804, 0.9895], ["Se", 0.805, 0.8047, 0.1218], ["W", 0.305, 0.4715, 0.0543], ["Se", 0.9725, 0.1393, 0.9883], ["Se", 0.9731, 0.1383, 0.1216], ["W", 0.4724, 0.8037, 0.0544], ["Se", 0.1387, 0.4707, 0.9873], ["Se", 0.139, 0.4707, 0.1221], ["W", 0.4726, 0.3043, 0.0536], ["Se", 0.138, 0.97, 0.9878], ["Se", 0.14, 0.9717, 0.121], ["W", 0.6377, 0.6364, 0.0551], ["Se", 0.3058, 0.3053, 0.9864], ["Se", 0.306, 0.3046, 0.1204], ["W", 0.8062, 0.9725, 0.0548], ["Se", 0.4727, 0.6373, 0.9876], ["Se", 0.4713, 0.6376, 0.1216], ["W", 0.6383, 0.1381, 0.0536], ["Se", 0.3045, 0.8025, 0.9885], ["Se", 0.3055, 0.8045, 0.1208], ["W", 0.8024, 0.4678, 0.0541], ["Se", 0.4715, 0.1373, 0.9863], ["Se", 0.4725, 0.1383, 0.1206], ["W", 0.9719, 0.8045, 0.0553], ["Se", 0.6382, 0.4713, 0.9873], ["Se", 0.6379, 0.4696, 0.1215], ["W", 0.9724, 0.305, 0.0547], ["Se", 0.6393, 0.9709, 0.9873], ["Se", 0.6384, 0.9719, 0.1211], ["O", 0.1056, 0.7479, 0.2225], ["O", 0.7045, 0.375, 0.6312], ["O", 0.5816, 0.5838, 0.7897], ["O", 0.6964, 0.6882, 0.3227], ["Ti", 0.0075, 0.6675, 0.2807], ["Nd", 0.0898, 0.8785, 0.5444], ["O", 0.0609, 0.7491, 0.4612], ["O", 0.4675, 0.1264, 0.5685], ["Nd", 0.3774, 0.0615, 0.808], ["O", 0.607, 0.3873, 0.4781], ["Nd", 0.7641, 0.6096, 0.5954], ["O", 0.8835, 0.2419, 0.5158], ["Nd", 0.5151, 0.8528, 0.8537], ["Ti", 0.7168, 0.1328, 0.784], ["Ti", 0.4561, 0.6357, 0.5838], ["O", 0.3241, 0.1957, 0.2481], ["Ti", 0.7264, 0.4105, 0.8162], ["O", 0.588, 0.0871, 0.8361], ["Nd", 0.201, 0.4325, 0.6914], ["O", 0.0456, 0.531, 0.4164], ["O", 0.6608, 0.0783, 0.6066], ["O", 0.7182, 0.9764, 0.7895], ["Ti", 0.8731, 0.3815, 0.3607], ["O", 0.2282, 0.1542, 0.8249], ["Ti", 0.6199, 0.7069, 0.3858], ["Ti", 0.4021, 0.9231, 0.2923], ["O", 0.09, 0.5306, 0.7422], ["O", 0.678, 0.7779, 0.8703], ["O", 0.0767, 0.0197, 0.7129], ["O", 0.8022, 0.3258, 0.4315], ["Nd", 0.3628, 0.3975, 0.8221], ["O", 0.7105, 0.9076, 0.5283], ["O", 0.9081, 0.2335, 0.7472], ["Nd", 0.2115, 0.5596, 0.3543], ["O", 0.8544, 0.7718, 0.5141], ["O", 0.2818, 0.2541, 0.5228], ["O", 0.5563, 0.0947, 0.4615], ["Ti", 0.0358, 0.5651, 0.5813], ["O", 0.6381, 0.6364, 0.4466], ["O", 0.7202, 0.2516, 0.3291], ["O", 0.2402, 0.3861, 0.3126], ["Nd", 0.5158, 0.8846, 0.4756], ["O", 0.4233, 0.6636, 0.5164], ["O", 0.343, 0.9714, 0.2314], ["Ti", 0.9678, 0.018, 0.6516], ["O", 0.6332, 0.1475, 0.7225], ["O", 0.8308, 0.8381, 0.4085], ["O", 0.939, 0.7953, 0.8752], ["O", 0.2516, 0.7665, 0.3185], ["O", 0.3413, 0.2775, 0.4062], ["O", 0.3588, 0.6044, 0.8533], ["O", 0.4263, 0.8788, 0.7611], ["O", 0.7966, 0.4971, 0.7533], ["O", 0.7654, 0.4949, 0.3646], ["Nd", 0.0132, 0.095, 0.7931], ["Nd", 0.5776, 0.3977, 0.7053], ["Ti", 0.3714, 0.3844, 0.3442], ["O", 0.5614, 0.7974, 0.6245], ["O", 0.4199, 0.0333, 0.3487], ["O", 0.4344, 0.5503, 0.3796], ["Ti", 0.2716, 0.7298, 0.7394], ["Ti", 0.7005, 0.5364, 0.3062], ["Nd", 0.0947, 0.2991, 0.5567], ["Ti", 0.9242, 0.2379, 0.4454], ["Nd", 0.6208, 0.7615, 0.7236], ["O", 0.8403, 0.7963, 0.7738], ["O", 0.0164, 0.0324, 0.4976], ["O", 0.5538, 0.9233, 0.2835], ["Nd", 0.4424, 0.4645, 0.4801], ["Nd", 0.7399, 0.0497, 0.3369], ["O", 0.1708, 0.7282, 0.5495], ["O", 0.6851, 0.6219, 0.678], ["O", 0.8926, 0.9884, 0.3064], ["O", 0.585, 0.8409, 0.3928], ["O", 0.403, 0.2919, 0.6347], ["O", 0.5206, 0.3975, 0.3055], ["O", 0.9514, 0.2789, 0.3657], ["O", 0.1481, 0.7817, 0.778], ["O", 0.3671, 0.632, 0.7266], ["O", 0.0715, 0.5217, 0.8542], ["O", 0.134, 0.3416, 0.8023], ["O", 0.9122, 0.0014, 0.8796], ["Ti", 0.1415, 0.6369, 0.4756], ["Ti", 0.0163, 0.409, 0.798], ["Nd", 0.2124, 0.8919, 0.3952], ["O", 0.8213, 0.0576, 0.4345], ["O", 0.3292, 0.8867, 0.8691], ["O", 0.295, 0.7424, 0.4357], ["O", 0.9385, 0.8657, 0.6209], ["Nd", 0.9722, 0.732, 0.7185], ["Ti", 0.7226, 0.964, 0.6015], ["O", 0.1007, 0.0362, 0.3882], ["Ti", 0.7389, 0.6898, 0.8311], ["Nd", 0.4391, 0.9953, 0.6574], ["O", 0.7517, 0.5413, 0.8622], ["O", 0.0121, 0.7933, 0.331], ["Ti", 0.1791, 0.1458, 0.4513], ["Nd", 0.8261, 0.5896, 0.4528], ["O", 0.2244, 0.0447, 0.6137], ["Ti", 0.8444, 0.9135, 0.4814], ["O", 0.245, 0.0367, 0.4724], ["O", 0.5457, 0.5476, 0.5659], ["O", 0.1045, 0.2732, 0.4552], ["O", 0.5442, 0.3147, 0.8011], ["Nd", 0.6916, 0.265, 0.5297], ["Ti", 0.2546, 0.1685, 0.685], ["Nd", 0.5588, 0.2381, 0.3987], ["O", 0.8223, 0.3169, 0.8224], ["O", 0.8859, 0.5212, 0.537], ["O", 0.1135, 0.4987, 0.5207], ["Ti", 0.3533, 0.1874, 0.576], ["O", 0.9074, 0.0922, 0.5958], ["O", 0.3605, 0.1019, 0.7126], ["O", 0.256, 0.7838, 0.6748], ["O", 0.9794, 0.648, 0.6306], ["O", 0.794, 0.9609, 0.6758], ["O", 0.2993, 0.5022, 0.608], ["O", 0.8314, 0.5859, 0.2559], ["O", 0.0044, 0.5177, 0.309], ["Nd", 0.1128, 0.7317, 0.8706], ["Ti", 0.949, 0.9126, 0.351], ["Nd", 0.8208, 0.2725, 0.6656], ["O", 0.1258, 0.2088, 0.6482], ["O", 0.3226, 0.3215, 0.7285], ["O", 0.0247, 0.4208, 0.6225], ["H", 0.4144, 0.2681, 0.2573], ["H", 0.2956, 0.2319, 0.2188], ["H", 0.1948, 0.8326, 0.2227], ["H", 0.331, 0.0506, 0.2329], ["H", 0.9454, 0.9345, 0.8834], ["H", 0.8141, 0.9318, 0.8766], ["H", 0.9014, 0.7608, 0.9104], ["H", 0.2623, 0.5703, 0.8574]]}, "structure_after_r2scan": {"lattice_angstrom": [[11.424, 0.0, 0.0], [-5.712, 9.894, 0.0], [0.0, 0.0, 24.882]], "sites_fractional": [["W", 0.1306, 0.6452, 0.0534], ["Se", 0.7978, 0.3125, 0.9848], ["Se", 0.7959, 0.3123, 0.1194], ["W", 0.2974, 0.9797, 0.0527], ["Se", 0.9647, 0.646, 0.9861], ["Se", 0.9618, 0.6442, 0.1195], ["W", 0.1302, 0.1456, 0.0528], ["Se", 0.7968, 0.8128, 0.9865], ["Se", 0.7973, 0.8132, 0.1201], ["W", 0.2972, 0.4801, 0.0531], ["Se", 0.9643, 0.1473, 0.9859], ["Se", 0.9637, 0.1461, 0.1201], ["W", 0.4645, 0.8125, 0.0525], ["Se", 0.131, 0.4793, 0.9858], ["Se", 0.1304, 0.4794, 0.1207], ["W", 0.4642, 0.3127, 0.0522], ["Se", 0.1309, 0.9795, 0.9855], ["Se", 0.1312, 0.9793, 0.1204], ["W", 0.6303, 0.6456, 0.0529], ["Se", 0.2966, 0.3133, 0.9856], ["Se", 0.298, 0.3128, 0.1196], ["W", 0.7973, 0.9801, 0.0527], ["Se", 0.464, 0.6453, 0.9857], ["Se", 0.4643, 0.6466, 0.1202], ["W", 0.63, 0.1459, 0.0518], ["Se", 0.2964, 0.8115, 0.986], ["Se", 0.2983, 0.8129, 0.1195], ["W", 0.796, 0.4782, 0.052], ["Se", 0.4631, 0.1457, 0.9847], ["Se", 0.4643, 0.1465, 0.1195], ["W", 0.9645, 0.8134, 0.0532], ["Se", 0.63, 0.4797, 0.9848], ["Se", 0.6307, 0.4786, 0.1196], ["W", 0.964, 0.3133, 0.0529], ["Se", 0.6306, 0.9789, 0.9848], ["Se", 0.6302, 0.9801, 0.1196], ["O", 0.1179, 0.738, 0.226], ["O", 0.6801, 0.3593, 0.628], ["O", 0.5801, 0.5879, 0.786], ["O", 0.6991, 0.6757, 0.3222], ["Ti", 0.0249, 0.667, 0.2865], ["Nd", 0.0871, 0.8609, 0.5461], ["O", 0.0852, 0.7415, 0.4661], ["O", 0.4553, 0.1079, 0.576], ["Nd", 0.3862, 0.0715, 0.8038], ["O", 0.6231, 0.3984, 0.4832], ["Nd", 0.7537, 0.5839, 0.594], ["O", 0.8732, 0.2245, 0.5221], ["Nd", 0.4877, 0.8278, 0.8399], ["Ti", 0.7039, 0.1097, 0.7811], ["Ti", 0.4518, 0.6521, 0.5823], ["O", 0.3097, 0.197, 0.2601], ["Ti", 0.7261, 0.4139, 0.8099], ["O", 0.5853, 0.0705, 0.8367], ["Nd", 0.2006, 0.4361, 0.6945], ["O", 0.0918, 0.5355, 0.4255], ["O", 0.6963, 0.1001, 0.6132], ["O", 0.6578, 0.9321, 0.7726], ["Ti", 0.8929, 0.3753, 0.3627], ["O", 0.2378, 0.1556, 0.8192], ["Ti", 0.6391, 0.712, 0.3861], ["Ti", 0.4156, 0.9463, 0.2965], ["O", 0.0383, 0.4748, 0.7366], ["O", 0.6695, 0.7855, 0.8662], ["O", 0.0829, 0.0041, 0.7089], ["O", 0.8239, 0.3379, 0.4351], ["Nd", 0.3648, 0.3972, 0.8162], ["O", 0.711, 0.8932, 0.5292], ["O", 0.8915, 0.1944, 0.7608], ["Nd", 0.2469, 0.5873, 0.3607], ["O", 0.8583, 0.7347, 0.5185], ["O", 0.2845, 0.273, 0.5222], ["O", 0.5632, 0.1013, 0.4669], ["Ti", 0.0302, 0.5399, 0.5836], ["O", 0.6576, 0.6792, 0.4567], ["O", 0.7346, 0.2489, 0.3338], ["O", 0.2583, 0.4049, 0.321], ["Nd", 0.5502, 0.8989, 0.4675], ["O", 0.401, 0.6733, 0.5153], ["O", 0.3419, 0.9788, 0.2354], ["Ti", 0.9818, 0.9958, 0.6464], ["O", 0.6389, 0.164, 0.7242], ["O", 0.8437, 0.8422, 0.4047], ["O", 0.9456, 0.8192, 0.871], ["O", 0.272, 0.7838, 0.3234], ["O", 0.3473, 0.2782, 0.4144], ["O", 0.3542, 0.5833, 0.8564], ["O", 0.4087, 0.9073, 0.7515], ["O", 0.7833, 0.4772, 0.7415], ["O", 0.7772, 0.4945, 0.3705], ["Nd", 0.0283, 0.0925, 0.7849], ["Nd", 0.5625, 0.3859, 0.7018], ["Ti", 0.3792, 0.3811, 0.3521], ["O", 0.558, 0.815, 0.6242], ["O", 0.4272, 0.0488, 0.3552], ["O", 0.4558, 0.5476, 0.3892], ["Ti", 0.2664, 0.7523, 0.7298], ["Ti", 0.7098, 0.5265, 0.3107], ["Nd", 0.0911, 0.2853, 0.5627], ["Ti", 0.9098, 0.2216, 0.452], ["Nd", 0.6173, 0.7516, 0.7159], ["O", 0.8321, 0.8048, 0.769], ["O", 0.0026, 0.9888, 0.4901], ["O", 0.5698, 0.9551, 0.2843], ["Nd", 0.467, 0.4718, 0.4827], ["Nd", 0.7603, 0.0509, 0.3368], ["O", 0.1626, 0.709, 0.5571], ["O", 0.6898, 0.6142, 0.676], ["O", 0.9186, 0.9966, 0.3086], ["O", 0.5924, 0.8373, 0.3821], ["O", 0.3886, 0.285, 0.6244], ["O", 0.53, 0.3846, 0.3177], ["O", 0.9585, 0.2658, 0.3705], ["O", 0.1154, 0.748, 0.7662], ["O", 0.3571, 0.6504, 0.7317], ["O", 0.0737, 0.516, 0.8501], ["O", 0.1422, 0.338, 0.7922], ["O", 0.9046, 0.0185, 0.8673], ["Ti", 0.1856, 0.6427, 0.485], ["Ti", 0.0066, 0.3857, 0.7999], ["Nd", 0.2288, 0.8926, 0.4012], ["O", 0.7874, 0.0513, 0.4331], ["O", 0.3071, 0.8691, 0.8564], ["O", 0.3253, 0.7635, 0.4352], ["O", 0.9448, 0.8249, 0.6249], ["Nd", 0.9407, 0.7214, 0.711], ["Ti", 0.7391, 0.9712, 0.6023], ["O", 0.1273, 0.037, 0.393], ["Ti", 0.7351, 0.7013, 0.827], ["Nd", 0.4718, 0.0109, 0.6609], ["O", 0.7798, 0.5631, 0.8501], ["O", 0.0328, 0.7951, 0.3366], ["Ti", 0.178, 0.1425, 0.4586], ["Nd", 0.8567, 0.5691, 0.4571], ["O", 0.1857, 0.0522, 0.6056], ["Ti", 0.8266, 0.859, 0.485], ["O", 0.2543, 0.0462, 0.4922], ["O", 0.5497, 0.5708, 0.566], ["O", 0.0831, 0.2378, 0.4632], ["O", 0.5408, 0.3183, 0.8], ["Nd", 0.6853, 0.2522, 0.5402], ["Ti", 0.2604, 0.1805, 0.6779], ["Nd", 0.5798, 0.2475, 0.4017], ["O", 0.8121, 0.3174, 0.8198], ["O", 0.8773, 0.4925, 0.5414], ["O", 0.1178, 0.485, 0.5258], ["Ti", 0.3353, 0.1651, 0.5669], ["O", 0.9276, 0.0566, 0.5863], ["O", 0.3739, 0.1231, 0.7068], ["O", 0.2647, 0.8056, 0.6639], ["O", 0.9511, 0.5842, 0.6402], ["O", 0.8051, 0.9399, 0.6689], ["O", 0.3066, 0.5195, 0.6134], ["O", 0.8475, 0.5761, 0.2633], ["O", 0.0304, 0.5239, 0.3186], ["Nd", 0.0898, 0.721, 0.8575], ["Ti", 0.9762, 0.9214, 0.3536], ["Nd", 0.8397, 0.338, 0.6826], ["O", 0.1113, 0.2087, 0.6586], ["O", 0.3374, 0.341, 0.7215], ["O", 0.0203, 0.3943, 0.6245], ["H", 0.4038, 0.2702, 0.2578], ["H", 0.2579, 0.2269, 0.2395], ["H", 0.2019, 0.8281, 0.226], ["H", 0.32, 0.0514, 0.2358], ["H", 0.9367, 0.9514, 0.8756], ["H", 0.8065, 0.9518, 0.8661], ["H", 0.9103, 0.7868, 0.9066], ["H", 0.2582, 0.5542, 0.8593]]}, "definitions": "The barrier for holes is the channel's valence edge less the insulator's, and that for electrons is the insulator's conduction edge less the channel's. By our own rule, the glass's valence edge passes over one filled level for every 20 anions, which in oxides usually puts it 0.2 to 0.7 eV under the highest, and with nitrogen can put it further. Its conduction edge passes over up to as many empty levels that are spread over fewer than ten atoms.", "run_times": ["r²SCAN and HSE06 on the channel in our DFT code, 2 runs (3 to 12 atoms): 24 to 45 s each on 16 vCPUs (AMD EPYC, Intel Xeon).", "melt, quench and vibrations of the glass with PET-MAD, 6 runs (99 atoms): 1,005 to 1,833 s each on 4 vCPUs (AMD EPYC, Intel Xeon).", "r²SCAN relaxation of the glass in our DFT code, 6 runs (99 atoms): 163 to 929 s each on 16 vCPUs (AMD EPYC, Intel Xeon).", "levels of the glass in our DFT code, once with HSE06 and twice with dielectric-dependent PBE0, 6 runs (99 atoms): 254 to 757 s each on 16 vCPUs (AMD EPYC, Intel Xeon).", "melt and quench of the film with PET-MAD, 16 runs (133 atoms): 672 to 4,160 s each on 4 vCPUs (AMD EPYC, Intel Xeon).", "relaxation of the sheet on the film with PET-MAD and D3, 16 runs (169 atoms): 341 to 634 s each on 4 vCPUs (AMD EPYC, Intel Xeon).", "r²SCAN+rVV10 relaxation of the stack in our DFT code, 16 runs (169 atoms): 128 to 305 s each on 16 vCPUs (AMD EPYC, Intel Xeon)."]}